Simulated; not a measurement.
{"formula": "Sr3OsN3", "space_group": "P6_3/m", "property": "Mössbauer parameters", "of": {"nucleus": "189Os"}, "method": {"name": "r²SCAN", "program": "dft", "known_error": "These runs use the DFT code's usual PAW data, as the ground state did."}, "notes": ["The parameters are for atoms at rest. Velocities are for the γ ray of 36.2 keV. The coupling is eQVzz, for the ground level's tabulated quadrupole moment Q of +860 mb (Stone, IAEA, INDC(NDS)-0833, 2021).", "The hyperfine field rests on the calculated magnetic order, leaves out its orbital and dipolar parts, which can be as large, and isn't given as a value. It has hardly been tested at this nucleus, and may be several times off.", "The isomer shift is against a source of ¹⁸⁹Ir, from the density at the nucleus by a straight line that is fitted to the measured shifts of 5 sites. So few sites, none of them in an alloy, make the known error itself unsure, and three of them are complex ions, which we calculated in salts of our own choice. We haven't compared this nucleus's calculated couplings with measured ones.", "Spin–orbit coupling is left out, which can move the gradients at and beside Os. In our tests it moved some heavy elements' by next to nothing, and Bi's in Bi₂Se₃ by over half.", "The gradients are those of the magnetic state, whose order, uneven filling of the orbitals or slight distortion can give a site a gradient or an asymmetry that the structure's symmetry forbids.", "The gradient at Os depends on how its open d shell is filled, which spin–orbit coupling, left out here, can change. In our tests on four salts of Fe with nearly degenerate d orbitals, the splittings were mostly 1.6 to 3 times too large.", "The remaining notes are on the crystal's structure and ground state.", "The magnetic orders were compared without spin–orbit coupling, which is strong on Os, and can change which is lowest.", "r²SCAN can choose the wrong magnetic order, or give one to a crystal that really has none."], "caution": "The crystal's structure or ground state is in some doubt; see the notes after the results.", "values": {"sites": {"Os": {"isomer_shift_mm_per_s": -2.24, "quadrupole_coupling_mm_per_s": 22.17, "Vzz_1e21_V_per_m2": 31.1, "asymmetry": 0, "Vzz_axis": "along c", "contact_hyperfine_field_T": null}}}, "structure": {"cell": {"a": 7.769, "c": 5.315}, "sites": [["Sr", "6h", 0.3569, 0.0966, 0.25], ["Os", "2c", "1/3", "2/3", 0.25], ["N", "6h", 0.1072, 0.6897, 0.25]], "relaxed_in": "r²SCAN", "starting_structure": "a calculated one from the Materials Project"}, "ground_state": {"method": "r²SCAN", "program": "dft", "energy_above_hull_meV_per_atom": 0, "magnetic_order": "antiferromagnetic"}, "notes_on_the_results": {"notes": ["At Os the calculation gives a contact hyperfine field of size 14.0 T.", "By Löwdin's projections in the DFT code, Os's d orbitals hold 6.39 electrons, and dxy + dx²−y² − (dxz + dyz)/2 − dz² is −0.75, with z along the axis of Vzz. These counts move charge from anions to cations, so they compare only between sites with like neighbours, and to about 0.03 electron. A positive imbalance makes Vzz more positive, but uneven p orbitals, which aren't counted, often outweigh it.", "The remaining notes are on the crystal's structure and ground state.", "Calculated moments can open a gap as narrow as this crystal's in one that is really a metal, as r²SCAN's do in TaSe₂, though a real gap may also be wider."]}, "run_times": {"this_property": ["r²SCAN single point with electric field gradients (14 atoms, 175 k-points, spin-polarised): 2.6 min on 4 vCPUs (Intel Xeon).", "r²SCAN single point (14 atoms, 175 k-points, spin-polarised): 27 s on 16 vCPUs (Intel Xeon).", "Together these used 18 vCPU-minutes."]}}